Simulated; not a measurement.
{"formula": "CuTiTe2", "space_group": "P2_1/m", "property": "magnetic ground state among collinear orders", "method": {"name": "r²SCAN", "program": "dft", "known_error": "On metals with no moment on V to Ni or in an f shell in our tests, it told rightly whether a magnet has a net moment or is an antiferromagnet in 4 of 7, gave moments to 7 of 18 that have no magnetic order, and made weak magnets' moments several times too large. Its competing phases and elements may have used any of our builds. Put on one zero, their energies agreed within 0.13 meV per atom in nine of ten, but about one magnetic run in fifty ended in another state."}, "notes": ["The moments are spins alone, and a site's is that within a sphere whose radius is about 0.4 of its atom's shortest bond.", "A label such as Te1 counts that element's sites, in the structure's order.", "The values with spin–orbit coupling rest on a further run, with no atom moved and the spins started along c. All the others leave it out.", "The polarisation is averaged over about 0.1 eV.", "r²SCAN can give a metal moments that are too large, or that the real one lacks, and can choose the wrong order."], "caution": "Some of these results are doubtful; see the notes after them.", "structure": {"cell": {"a": 6.938, "b": 3.992, "c": 7.186, "beta": 109.17}, "sites": [["Cu", "2e", 0.1016, 0.25, 0.0959], ["Ti", "2e", 0.305, 0.25, 0.5065], ["Te", "2e", 0.5005, 0.25, 0.2302], ["Te", "2e", 0.9943, 0.25, 0.7116]], "relaxed_in": "r²SCAN", "starting_structure": "a calculated one from the Alexandria database"}, "values": {"magnetic_order": "ferromagnetic", "kind_of_order_is_decided_in_this_method": true, "net_moment_μB_per_formula_unit": 1.01, "magnetisation_T": 0.13, "site_moments_μB": {"Ti": 0.9, "Te1": -0.05, "Te2": -0.04}, "spin_polarisation_at_fermi_level_percent": 89, "with_spin_orbit": {"sizes_of_spin_moments_μB": {"Ti": 0.91}, "net_spin_moment_μB_per_formula_unit": 1.02}, "without_it_on_the_same_k_points": {"sizes_of_spin_moments_μB": {"Ti": 0.91}, "net_spin_moment_μB_per_formula_unit": 1.01}, "list_of_orders": [{"order": "parallel spins", "energy_meV_per_magnetic_atom": 0}, {"order": "spins opposed in none of the Ti–Ti pairs at 3.39 Å, none at 3.99 Å, none at 4.65 Å and all at 7.00 Å", "energy_meV_per_magnetic_atom": 7.1}, {"order": "spins opposed in none of the Ti–Ti pairs at 3.39 Å, none at 3.99 Å, all at 4.65 Å and all at 7.00 Å", "energy_meV_per_magnetic_atom": 12.1}, {"order": "spins opposed in none of the Ti–Ti pairs at 3.39 Å, none at 3.99 Å, all at 4.65 Å and none at 7.00 Å", "energy_meV_per_magnetic_atom": 15.3}, {"order": "spins opposed in all of the Ti–Ti pairs at 3.39 Å, none at 3.99 Å, none at 4.65 Å and none at 7.00 Å (0.5 μB on Ti)", "energy_meV_per_magnetic_atom": 133}]}, "ground_state": {"method": "r²SCAN", "program": "dft", "energy_above_hull_meV_per_atom": 25}, "notes_on_the_results": {"notes": ["By their coarse meshes of k-points, the list's energies can be several meV off.", "This is the lowest state found from 14 collinear starts. The list's distances and energies, per Ti, are from rougher runs with fewer k-points, on the structure relaxed from parallel spins. With the full k-points, and relaxed only where that promised a gain, the best other state lies 5.7 meV per Ti higher. The list leaves out further states, from +27 up."]}}